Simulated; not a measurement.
{"formula": "Zn2Si2AsP3", "space_group": "C2", "property": "surface energy and band edges", "of": {"face": "(0 0 1)", "termination": "half a plane of As, with Zn at 0.63 Å beneath it as cut"}, "method": {"name": "r²SCAN on a slab, with HSE06 for the band edges that are marked so", "program": "dft", "known_error": "In our tests on ten faces, ionisation energies were on average 0.4 eV off in HSE06 and 0.8 in r²SCAN, and up to 1.1 and 1.7 too low (MgO), and seven faces' affinities 0.3 and 0.4 eV off on average, and up to 0.9 and 1.2; the surface energy is untested."}, "notes": ["The band edges are the crystal's own, and leave out the face's states in the gap.", "The cut leaves half of one plane on each side, and a face that ends in a whole plane can have very different values.", "The cut breaks 6.2 Zn–P (2.37 Å), 3.1 Si–As (2.35 Å) and 3.1 Zn–As (2.44 Å) bonds per nm², for the two new faces together.", "The slab is bare and stoichiometric. A learned potential (PET-OMat) chose its cut and starting positions, from which r²SCAN relaxed it, with its middle held. A reconstruction may have been missed.", "The remaining notes are on the crystal's structure and ground state.", "The gap in r²SCAN is typically 20 to 30% too narrow, by our tests."], "caution": "Some of these results are doubtful; see the notes after them.", "structure": {"cell": {"a": 11.868, "b": 5.424, "c": 5.442, "beta": 116.99}, "sites": [["Zn", "4c", 0.1287, 0, 0.8703], ["Si", "4c", 0.1268, 0.5136, 0.3822], ["As", "2a", 0, 0.2696, 0], ["P", "2b", 0, 0.7427, 0.5], ["P", "4c", 0.2499, 0.7595, 0.268]], "relaxed_in": "r²SCAN", "starting_structure": "a calculated one from the Materials Project", "slab": {"atoms": 80, "thickness_A": 24.2, "surface_cell": {"a": 5.42, "b": 11.87, "gamma": 90.0}}}, "values": {"surface_energy_J_per_m2": 1.01, "ionisation_energy_eV": 5.02, "electron_affinity_eV": 3.53, "ionisation_energy_hse06_eV": 5.23, "electron_affinity_hse06_eV": 3.33, "gap_at_face_eV": 1.12, "empty_surface_states_below_conduction_bottom_eV": 0.36, "tensile_surface_stress_averaged_over_directions_N_per_m": 2.8, "outer_atoms_move_out_from_slab_middle_A": {"As": -0.21}}, "ground_state": {"method": "r²SCAN", "program": "dft", "energy_above_hull_meV_per_atom": 4, "magnetic_order": "none"}, "notes_on_the_results": {"notes": ["Relaxing forms new Zn–Si bonds of 2.49 Å.", "It moves Zn atoms by up to 1.2 Å, so the values are of a face that has rearranged, and may no longer end as it was cut."]}, "run_times": {"this_property": ["The learned potential PET-OMat, first guess at the structure, which DFT may not use (8 atoms): 11 s on 4 vCPUs (AMD EPYC).", "The learned potential PET-OMat, screening and relaxations of candidate slabs, 3 runs (at most 128 atoms): from 43 s (1 face) to 4.5 min (15 faces) on 16 vCPUs, summing to 6.0 min.", "r²SCAN single point, 22 runs: from 13 s (48 atoms, 6 k-points, cell with vacuum) to 2.2 min (32 atoms, 100 k-points, cell with vacuum) on 16 vCPUs (AMD EPYC), summing to 17 min.", "r²SCAN single point, 8 runs: from 14 s (8 atoms, 80 k-points) to 32 s (24 atoms, 16 k-points, cell with vacuum) on 4 vCPUs, summing to 2.9 min.", "r²SCAN relaxation in a fixed cell, 2 runs (24 atoms, 9 k-points, cell with vacuum): 44 s (5 steps) and 55 s (4 steps) on 4 vCPUs (Intel Xeon).", "r²SCAN relaxation in a fixed cell, 8 runs (cell with vacuum): from 28 s (40 atoms, 9 k-points, 5 steps) to 89 s (64 atoms, 15 k-points, 5 steps) on 16 vCPUs (AMD EPYC), summing to 6.6 min.", "r²SCAN single point with band energies, 5 runs (cell with vacuum): from 48 s (40 atoms, 16 k-points, bands at 20 k-points) to 2.4 min (64 atoms, 18 k-points, bands at 22 k-points) on 16 vCPUs (AMD EPYC), summing to 8.2 min.", "r²SCAN single point with band energies, 2 runs (8 atoms, bands at 1 k-point): 8 s (48 k-points) and 13 s (5×5×5 k-mesh) on 4 vCPUs (AMD EPYC).", "HSE06 single point with band energies (8 atoms, 5×5×5 k-mesh, bands at 3 k-points): 33 s on 16 vCPUs (AMD EPYC).", "HSE06 single point, 5 runs (cell with vacuum): from 1.8 min (24 atoms, 4 k-points) to 30 min (48 atoms, 6 k-points) on 16 vCPUs (AMD EPYC), summing to 78 min.", "Together these used 32 vCPU-hours.", "These runs were for 6 cuts of its faces together."]}}